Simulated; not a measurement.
{"formula": "Ti9O17", "space_group": "P-1", "property": "electric field gradients and quadrupole couplings", "method": {"name": "r²SCAN+U (U = 1.4 eV on Ti)", "program": "dft", "known_error": "In our tests on 74 crystals, none a known magnet or with a U, 83 quadrupole couplings lay typically 10% from the measured ones, but small ones can be far off, and in four salts with nearly degenerate d orbitals Fe's Mössbauer splittings were mostly 1.6 to 3 times too large."}, "notes": ["The gradients are for atoms at rest. Vzz is the tensor's principal value of largest size. A coupling is the size of eQVzz/h, for the isotope's tabulated quadrupole moment Q (Stone, IAEA, INDC(NDS)-0833, 2021). A site's number counts its element's sites in the structure's order.", "The gradients are those of the magnetic state, whose order, uneven filling of the orbitals or slight distortion can give a site a gradient or an asymmetry that the structure's symmetry forbids. Where it makes a site's atoms differ, the largest is given. An NQR line leaves out the hyperfine field of that order, which would split it.", "The remaining notes are on the crystal's structure and ground state.", "r²SCAN+U can choose the wrong magnetic order, or give one to a crystal that really has none.", "A U can give moments to a compound with one d electron that really has none, as it does the metal SrVO₃, and VO₂, whose ions really pair."], "caution": "Some of these results are doubtful; see the notes after them.", "values": {"sites": {"Ti1": {"Vzz_1e21_V_per_m2": 2.01, "asymmetry": 0.73, "Vzz_axis": "at 48° to its shortest bond (to O)", "isotope": "49Ti", "quadrupole_coupling_size_MHz": 12.0, "highest_NQR_line_MHz": 2.43}, "Ti2": {"Vzz_1e21_V_per_m2": 2.31, "asymmetry": 0.07, "Vzz_axis": "towards a neighbouring O", "isotope": "49Ti", "quadrupole_coupling_size_MHz": 13.8, "highest_NQR_line_MHz": 2.96}, "Ti3": {"Vzz_1e21_V_per_m2": -2.62, "asymmetry": 0.56, "Vzz_axis": "at 86° to its shortest bond (to O)", "isotope": "49Ti", "quadrupole_coupling_size_MHz": 15.7, "highest_NQR_line_MHz": 3.25}, "Ti4": {"Vzz_1e21_V_per_m2": 2.14, "asymmetry": 0.62, "Vzz_axis": "at 88° to its shortest bond (to O)", "isotope": "49Ti", "quadrupole_coupling_size_MHz": 12.8, "highest_NQR_line_MHz": 2.63}, "Ti5": {"Vzz_1e21_V_per_m2": -2.36, "asymmetry": 0.49, "Vzz_axis": "at 46° to its shortest bond (to O)", "isotope": "49Ti", "quadrupole_coupling_size_MHz": 14.1, "highest_NQR_line_MHz": 2.95}, "Ti6": {"Vzz_1e21_V_per_m2": -2.16, "asymmetry": 1.0, "isotope": "49Ti", "quadrupole_coupling_size_MHz": 12.9, "highest_NQR_line_MHz": 2.47}, "Ti7": {"Vzz_1e21_V_per_m2": 1.87, "asymmetry": 0.7, "Vzz_axis": "at 68° to its shortest bond (to O)", "isotope": "49Ti", "quadrupole_coupling_size_MHz": 11.2, "highest_NQR_line_MHz": 2.27}, "Ti8": {"Vzz_1e21_V_per_m2": 3.71, "asymmetry": 0.72, "Vzz_axis": "at 31° to its shortest bond (to O)", "isotope": "49Ti", "quadrupole_coupling_size_MHz": 22.1, "highest_NQR_line_MHz": 4.48}, "Ti9": {"Vzz_1e21_V_per_m2": 4.84, "asymmetry": 0.22, "Vzz_axis": "towards a neighbouring O", "isotope": "49Ti", "quadrupole_coupling_size_MHz": 28.9, "highest_NQR_line_MHz": 6.16}, "Ti10": {"Vzz_1e21_V_per_m2": -2.48, "asymmetry": 0.33, "Vzz_axis": "at 82° to its shortest bond (to O)", "isotope": "49Ti", "quadrupole_coupling_size_MHz": 14.8, "highest_NQR_line_MHz": 3.14}, "O1": {"Vzz_1e21_V_per_m2": -2.45, "asymmetry": 0.52, "isotope": "17O", "quadrupole_coupling_size_MHz": 1.52, "highest_NQR_line_MHz": 0.434}, "O2": {"Vzz_1e21_V_per_m2": -2.83, "asymmetry": 0.82, "isotope": "17O", "quadrupole_coupling_size_MHz": 1.75, "highest_NQR_line_MHz": 0.477}, "O3": {"Vzz_1e21_V_per_m2": -2.53, "asymmetry": 0.99, "isotope": "17O", "quadrupole_coupling_size_MHz": 1.57, "highest_NQR_line_MHz": 0.415}, "O4": {"Vzz_1e21_V_per_m2": -2.61, "asymmetry": 0.12, "isotope": "17O", "quadrupole_coupling_size_MHz": 1.62, "highest_NQR_line_MHz": 0.484}, "O5": {"Vzz_1e21_V_per_m2": -3.26, "asymmetry": 0.56, "isotope": "17O", "quadrupole_coupling_size_MHz": 2.02, "highest_NQR_line_MHz": 0.575}, "O6": {"Vzz_1e21_V_per_m2": -3.47, "asymmetry": 0.46, "isotope": "17O", "quadrupole_coupling_size_MHz": 2.15, "highest_NQR_line_MHz": 0.62}, "O7": {"Vzz_1e21_V_per_m2": 2.7, "asymmetry": 0.83, "isotope": "17O", "quadrupole_coupling_size_MHz": 1.67, "highest_NQR_line_MHz": 0.455}, "O8": {"Vzz_1e21_V_per_m2": 2.32, "asymmetry": 0.95, "isotope": "17O", "quadrupole_coupling_size_MHz": 1.44, "highest_NQR_line_MHz": 0.383}, "O9": {"Vzz_1e21_V_per_m2": -3.63, "asymmetry": 0.52, "isotope": "17O", "quadrupole_coupling_size_MHz": 2.25, "highest_NQR_line_MHz": 0.643}, "O10": {"Vzz_1e21_V_per_m2": -3.06, "asymmetry": 0.31, "isotope": "17O", "quadrupole_coupling_size_MHz": 1.89, "highest_NQR_line_MHz": 0.558}, "O11": {"Vzz_1e21_V_per_m2": -2.25, "asymmetry": 0.96, "isotope": "17O", "quadrupole_coupling_size_MHz": 1.39, "highest_NQR_line_MHz": 0.371}, "O12": {"Vzz_1e21_V_per_m2": -3.05, "asymmetry": 0.08, "isotope": "17O", "quadrupole_coupling_size_MHz": 1.89, "highest_NQR_line_MHz": 0.567}, "O13": {"Vzz_1e21_V_per_m2": 2.49, "asymmetry": 1.0, "isotope": "17O", "quadrupole_coupling_size_MHz": 1.54, "highest_NQR_line_MHz": 0.407}, "O14": {"Vzz_1e21_V_per_m2": 2.5, "asymmetry": 1.0, "isotope": "17O", "quadrupole_coupling_size_MHz": 1.55, "highest_NQR_line_MHz": 0.41}, "O15": {"Vzz_1e21_V_per_m2": 2.7, "asymmetry": 0.83, "isotope": "17O", "quadrupole_coupling_size_MHz": 1.67, "highest_NQR_line_MHz": 0.455}, "O16": {"Vzz_1e21_V_per_m2": -2.92, "asymmetry": 0.39, "isotope": "17O", "quadrupole_coupling_size_MHz": 1.81, "highest_NQR_line_MHz": 0.527}, "O17": {"Vzz_1e21_V_per_m2": -2.77, "asymmetry": 0.44, "isotope": "17O", "quadrupole_coupling_size_MHz": 1.71, "highest_NQR_line_MHz": 0.496}}}, "structure": {"cell": {"a": 5.552, "b": 7.138, "c": 14.78, "alpha": 96.51, "beta": 90.69, "gamma": 108.36}, "sites": [["Ti", "1a", 0, 0, 0], ["Ti", "1c", 0, 0.5, 0], ["Ti", "2i", 0.1577, 0.3993, 0.775], ["Ti", "2i", 0.1651, 0.902, 0.7737], ["Ti", "2i", 0.252, 0.4092, 0.3386], ["Ti", "2i", 0.2609, 0.9103, 0.3436], ["Ti", "2i", 0.2964, 0.3107, 0.5418], ["Ti", "2i", 0.3032, 0.8103, 0.5451], ["Ti", "2i", 0.4193, 0.8026, 0.1174], ["Ti", "2i", 0.4274, 0.3, 0.1101], ["O", "2i", 0.0384, 0.8224, 0.4543], ["O", "2i", 0.0415, 0.1144, 0.7281], ["O", "2i", 0.0503, 0.6303, 0.1252], ["O", "2i", 0.0944, 0.7578, 0.6432], ["O", "2i", 0.1294, 0.2881, 0.0367], ["O", "2i", 0.1413, 0.6156, 0.3065], ["O", "2i", 0.1985, 0.263, 0.2241], ["O", "2i", 0.211, 0.0277, 0.8933], ["O", "2i", 0.2851, 0.686, 0.805], ["O", "2i", 0.2948, 0.0157, 0.0788], ["O", "2i", 0.2924, 0.5317, 0.4772], ["O", "2i", 0.3481, 0.1882, 0.4051], ["O", "2i", 0.351, 0.6624, 0.987], ["O", "2i", 0.384, 0.449, 0.658], ["O", "2i", 0.4664, 0.1132, 0.5694], ["O", "2i", 0.4576, 0.413, 0.8439], ["O", "2i", 0.4886, 0.9487, 0.2495]], "relaxed_in": "r²SCAN+U (U = 1.4 eV on Ti)", "starting_structure": "a measured one from the Crystallography Open Database"}, "ground_state": {"method": "r²SCAN+U", "program": "dft", "energy_above_hull_meV_per_atom": 4, "magnetic_order": "antiferromagnetic"}, "notes_on_the_results": {"notes": ["Where the asymmetry is near 1, Vzz's sign and axis say little.", "The remaining notes are on the crystal's structure and ground state.", "The electrons with a U may settle in several states, and this is the lowest that a search found in this cell."]}, "run_times": {"this_property": ["r²SCAN+U single point with electric field gradients (52 atoms, 80 k-points, spin-polarised): 5.5 min on 16 vCPUs (AMD EPYC)."]}}